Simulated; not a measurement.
{"formula": "Mg2IrPd", "space_group": "P4/mmm", "property": "electric field gradients and quadrupole couplings", "method": {"name": "r²SCAN", "program": "our DFT code", "known_error": "These runs use's own PAW data, which differ from the ground state's."}, "notes": ["The gradients are for atoms at rest. Vzz is the tensor's principal value of largest size. A coupling is the size of eQVzz/h, for the isotope's tabulated quadrupole moment Q (Stone, IAEA, INDC(NDS)-0833, 2021).", "Spin–orbit coupling is left out, which can move the gradients at and beside Ir. In our tests it moved some heavy elements' by next to nothing, and Bi's in Bi₂Se₃ by over half."], "caution": "Some of these results are doubtful; see the notes after them.", "structure": {"cell": {"a": 4.369, "c": 3.161}, "sites": [["Mg", "2e", 0, 0.5, 0.5], ["Ir", "1a", 0, 0, 0], ["Pd", "1c", 0.5, 0.5, 0]], "relaxed_in": "r²SCAN", "starting_structure": "a calculated one from the Alexandria database"}, "values": {"sites": {"Mg": {"Vzz_1e21_V_per_m2": 1.16, "asymmetry": 0.83, "isotope": "25Mg", "quadrupole_coupling_size_MHz": 5.57, "highest_NQR_line_MHz": 1.51}, "Ir": {"Vzz_1e21_V_per_m2": -9.5, "asymmetry": 0.0, "Vzz_axis": "along c", "isotope": "191Ir", "quadrupole_coupling_size_MHz": 187, "highest_NQR_line_MHz": 93.7}, "Pd": {"Vzz_1e21_V_per_m2": 3.76, "asymmetry": 0.0, "isotope": "105Pd", "quadrupole_coupling_size_MHz": 60.0, "highest_NQR_line_MHz": 18.0}}}, "ground_state": {"method": "r²SCAN", "program": "our DFT code", "energy_above_hull_meV_per_atom": 18, "magnetic_order": "none"}, "notes_on_the_results": {"notes": ["By Löwdin's projections in our DFT code, Ir's d orbitals hold 8.68 electrons, and dxy + dx²−y² − (dxz + dyz)/2 − dz² is +0.06, with z along the axis of Vzz. These counts move charge from anions to cations, so they compare only between sites with like neighbours, and to about 0.03 electron. A positive imbalance makes Vzz more positive, but uneven p orbitals, which aren't counted, often outweigh it.", "The gradient at Pd is what is left of large parts that cancel. In our repeats of gradients over 0.3 × 10²¹ V/m² that passed our other checks, our DFT code's and VASP's sizes differed by over a quarter at 3 of 36 sites of Pd.", "The gradient at Ir is less sure than the known error says.", "At Mg and Pd, a coarser mesh of k-points may change the gradient by up to a quarter, or by 0.04 × 10²¹ V/m² where it is small.", "Where the asymmetry is near 1, Vzz's sign and axis say little."]}, "run_times": {"this_property": ["Our DFT code, r²SCAN single point with electric field gradients (4 atoms, 16,200 k-points): 72 s on 4 vCPUs (Intel Xeon).", "Our DFT code, r²SCAN single point with electric field gradients on a coarser k-mesh as a check (4 atoms, 6,084 k-points): 52 s on 4 vCPUs (Intel Xeon).", "Our DFT code, r²SCAN single point (4 atoms, 3,388 k-points): 16 s on 4 vCPUs (AMD EPYC).", "Together these used 9.3 vCPU-minutes."]}}